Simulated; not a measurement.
{"fragment": "Al(CH3CH(CH2)CH3)3", "formula": "AlC12H27", "covered_by": "Al*, 31 in the cell, or 15.3 a nm²", "abbreviations": {"CH3CH(CH2)CH3": "isobutyl, C4H9"}, "face": "Al₃Sc(111)", "about": "Part of a network of reactions for the thermal atomic layer deposition of Al3Sc on itself. The slab was cut from the crystal at rev-vdW-DF2's lattice (a = 4.094 Å), and is 7.3 Å thick, with its lowest 50% of atoms held and Al and Sc outermost. In rev-vdW-DF2 it had the lowest surface energy of 9 endings of 5 low-index faces that aren't polar, each in its smallest cell, at chemical potentials midway between those of the film's equilibria with its two neighbouring solids. In rev-vdW-DF2's tests of this slab with Cl, CO and an adatom, a finer k-mesh than the energies' moved an energy of adsorption by up to 0.03 eV (2.3%), a wider cell (where the site was the same) by 0.04 eV (2.8%), and more held layers by 0.11 eV (7.6%), where the percentages are of those energies' mean size.", "method": "Plane-wave PAW DFT in our DFT code. rev-vdW-DF2 made the structures and vibrations, from starts that learned potentials proposed, and r²SCAN+rVV10, optB88-vdW and RPBE are single points on those structures. optB88-vdW is close kin to rev-vdW-DF2, so their agreement shows little. RPBE has no dispersion, so it binds large fragments too weakly, to the slab and to each other. A star marks what is adsorbed. Energies are electronic, with no zero-point energy unless they say so. PET-MAD ran with D3 dispersion. The slab is Al84Sc28, with its lowest 56 atoms held, in a cell of 2.03 nm² by 30 Å, with a dipole correction. Its k-mesh is 2×2 shifted for structures and 2×2 shifted for energies, which are extrapolated from a Gaussian smearing of 0.2 eV. Each energy had a search for lower electronic states. rev-vdW-DF2's also tested for a magnet, and the other methods have spin only where it found one. In a bond or a structure the slab's atoms are marked (s) and the layer's (l), and z is from the slab's highest atom under the layer alone. Atoms count as bonded within 1.22 times the sum of their covalent radii plus 0.1 Å, and hollows of different stacking aren't told apart. Wavenumbers are with the slab held still, so by the reduced mass the stretch of a bond to one of its atoms is too low, by up to about half where that atom is much the lighter. The layer is held still too, so the stretch of a heavy atom's bond to one of its light atoms can be several times too low. The layer serves as the surface. Its atoms stay near their places in the lowest arrangement found in which all touch the slab, and none of the slab's moves by over about 1.8 Å. Each energy is taken against that layer alone. Whatever the equation names is added to the whole layer. Whether such a layer would form, or last at a process's temperature, isn't tested here.", "the_layer_alone_in_rev-vdW-DF2": {"copies_by_their_bonds": {"Al to 2 Al and 1 Sc": 12, "Al to 2 Al": 6, "Al to 1 Al": 6, "Al to 1 Al and 1 Sc": 6, "Al to 1 Sc": 1}, "contacts_of_bonding_length_between_copies": {"Al–Al": 93}}, "known_errors": ["Against 9 binding energies of H, O and small molecules on Ru, Rh and Ir, derived from measurements, the mean absolute error was 0.33 eV (29% of the mean size) in rev-vdW-DF2, 0.49 (43%) in r²SCAN+rVV10, 0.33 (29%) in optB88-vdW and 0.29 (25%) in RPBE. In rev-vdW-DF2, all of them were too strong. RPBE's error is mostly that of NH₃ and two alkanes, which it binds too weakly or not at all. In rev-vdW-DF2, 7 differences between them of over 0.2 eV (0.61 on average) were 25% off, and 100% had the right sign. So rev-vdW-DF2 missed our pass mark (0.2 eV and 25%, with differences under 50% off and 85% right in sign). Trends between faces are barely tested. No measured case had a halogen, a precursor or a large ligand, or was on Mo or a compound.", "In all 26 whole reactions that were checked against tabulated enthalpies (of metal halides, carbonyls and RuO₄), all four methods put the way from the gaseous precursor to the film too far uphill, by a mean 1.6 to 1.9 eV a molecule (47% to 57% of the mean size). Their spread doesn't show this error, and how it's shared among the steps is unknown.", "That check is of clean faces. Among spectators only two values were checked, water's binding among O on Ru and CO's barrier to burning among O on Rh (with 0.44 of a layer, against the measured 0.5), and the mean absolute error was 0.18 eV (20% of the mean size) in rev-vdW-DF2, 0.33 (37%) in r²SCAN+rVV10, 0.18 (21%) in optB88-vdW and 0.27 (30%) in RPBE. These are too few for a pass.", "A lower arrangement may exist. A fragment that is no step's reactant has seldom had such a start.", "Of 161 random states and tops on covered faces, a search twice as long from another seed found one lower by over 0.1 eV for 29 (18%), by 1.12 eV at most, and only a higher one for 25. It found one for 1 of the 2 that had none.", "In 14 random cases with no spin in the narrower cells, VASP's r²SCAN+rVV10 gave the saddles' heights over their two ends within 0.008 eV of this program's on average (1.0% of their mean size), and 0.04 eV at worst."], "search": "The learned potential PET-MAD relaxed 112 starts, and then 96 changes to the lowest. The starts brought the free molecule down onto the layer, and as that could bond its centre to the surface, 72 more were docked. Another learned potential relaxed the lowest again, with more starts. DFT relaxed 4 of the proposed structures.", "reaction": "Al(CH3CH(CH2)CH3)3(g) → Al(CH3CH(CH2)CH3)3*", "its_energy_eV": {"covered": {"rev-vdW-DF2": -1.25, "r²SCAN+rVV10": -1.18, "optB88-vdW": -1.44, "RPBE": 0.27, "range": "1.71 eV, 165% of their mean size (0.26 eV without RPBE)", "signs": "differ, but only by RPBE's"}, "clean": {"rev-vdW-DF2": -1.57, "r²SCAN+rVV10": -1.59, "optB88-vdW": -1.68, "RPBE": 0.37}}, "rise_from_the_clean_face_eV": {"rev-vdW-DF2": 0.32, "r²SCAN+rVV10": 0.41, "optB88-vdW": 0.24, "RPBE": -0.1, "range": "0.51 eV, 191% of their mean size (0.17 eV without RPBE)", "signs": "differ, but only by RPBE's"}, "in_rev-vdW-DF2": {"bonded": "Al to 2 Al; C to 1 Al", "bonded_on_the_clean_face": "Al to 1 Al and 1 Sc; C to 1 Sc; H to 1 Sc", "bonds_to_the_slab_Å": {"Al1–Al(l)": [2.69, 2.85], "C15–Al(l)": [2.15]}, "own_bonds_Å": {"Al1–C2": 2.01, "C2–C5": 1.54, "C5–C7": 1.53, "C5–C11": 1.53, "Al1–C15": 2.31, "C15–C18": 1.54, "C18–C20": 1.53, "C18–C24": 1.53, "Al1–C28": 2.01, "C28–C31": 1.54, "C31–C33": 1.53, "C31–C37": 1.53}, "bader_charge_e": -0.36, "bader_charges_e": {"Al1": 1.97, "C2": -0.64, "C5": 0.1, "C7": 0.01, "C11": 0.02, "C15": -0.86, "C18": 0.08, "C20": 0.02, "C24": 0.01, "C28": -0.65, "C31": 0.09, "C33": 0.01, "C37": 0.02}, "work_function_eV": {"the_layer_alone": 4.22, "with_it": 4.05}, "wavenumbers_cm-1": "29 41 43 51 54 58 62 74 81 92 97 126 132 146 163 180 207 223 229 237 243 246 270 278 289 330 338 364 371 377 392 403 469 498 541 551 622 642 655 789 797 800 891 896 898 925 925 937 938 940 946 979 987 1000 1008 1042 1056 1144 1147 1151 1156 1161 1166 1185 1187 1189 1292 1293 1294 1304 1316 1319 1339 1342 1346 1356 1359 1360 1369 1381 1392 1422 1425 1428 1432 1433 1434 1442 1443 1445 1448 1449 1450 2799 2862 2864 2884 2887 2897 2900 2904 2914 2914 2915 2923 2925 2934 2938 2960 2963 2974 2975 2975 2985 2985 2989 2993 2995 2997 3002", "structure_Å": "Al1 0.00 0.00 5.67; C2 0.60 -0.99 7.31; H3 1.14 -0.24 7.91; H4 -0.33 -1.19 7.88; C5 1.43 -2.29 7.26; H6 1.73 -2.54 8.29; C7 2.71 -2.12 6.44; H8 3.35 -1.31 6.84; H9 2.48 -1.89 5.39; H10 3.31 -3.05 6.45; C11 0.60 -3.46 6.73; H12 1.18 -4.40 6.73; H13 0.26 -3.27 5.70; H14 -0.30 -3.62 7.35; C15 1.79 1.45 5.50; H16 2.30 0.57 5.95; H17 2.64 1.89 4.92; C18 1.45 2.49 6.58; H19 0.66 2.09 7.24; C20 2.68 2.75 7.46; H21 3.50 3.17 6.86; H22 3.04 1.82 7.93; H23 2.45 3.46 8.27; C24 0.93 3.80 5.98; H25 0.68 4.52 6.77; H26 0.03 3.64 5.37; H27 1.70 4.26 5.34; C28 -1.66 1.12 5.87; H29 -1.40 2.10 6.29; H30 -2.09 1.34 4.87; C31 -2.76 0.48 6.73; H32 -2.36 0.34 7.76; C33 -3.19 -0.89 6.20; H34 -3.97 -1.34 6.83; H35 -2.35 -1.60 6.16; H36 -3.60 -0.80 5.18; C37 -3.98 1.41 6.83; H38 -4.77 0.98 7.48; H39 -4.42 1.57 5.83; H40 -3.70 2.39 7.23; Al(l) -0.07 -1.42 3.39; Al(l) 1.19 1.31 3.44"}, "doubts": ["Some of these results are doubtful; see the notes after them."], "notes_on_the_results": {"doubts": ["Al(CH3CH(CH2)CH3)3* moves an atom of the slab or the layer by 0.94 Å, so it doesn't simply lie on the face as that was cut.", "In rev-vdW-DF2 2 of 4 starts of Al(CH3CH(CH2)CH3)3* didn't stay as they were. The lowest of those became Al(CH3CH(CH2)CH3)2* + CH3CH(CH2)CH3*, 0.31 eV below the given state, which may be short-lived."]}, "run_times": ["a search for a fragment's layers with the learned potential PET-MAD (147 atoms): 6,110 s on 16 vCPUs (AMD EPYC).", "anneals by molecular dynamics, and relaxations with a learned potential, and not DFT, 2 runs (143 to 144 atoms): 109 to 143 s each on one shared H100.", "relaxations with a learned potential, and not DFT, 3 runs (143 to 183 atoms): 2 to 30 s each on one shared H100.", "rev-vdW-DF2 relaxation of a slab in our DFT code, 12 runs (143 to 183 atoms): 79 to 1,651 s each on 16 vCPUs (AMD EPYC, Intel Xeon).", "rev-vdW-DF2 single point on a slab in our DFT code, with a search for lower electronic states, 5 runs (143 to 183 atoms): 38 to 552 s each on 16 vCPUs (AMD EPYC, Intel Xeon).", "a search for a fragment's poses with the learned potential PET-MAD (183 atoms): 2,895 s on 16 vCPUs (AMD EPYC).", "r²SCAN+rVV10 single point on a slab in our DFT code, with a search for lower electronic states, 2 runs (143 to 183 atoms): 131 to 148 s each on 16 vCPUs (AMD EPYC).", "optB88-vdW single point on a slab in our DFT code, with a search for lower electronic states, 2 runs (143 to 183 atoms): 61 to 146 s each on 16 vCPUs (AMD EPYC, Intel Xeon).", "RPBE single point on a slab in our DFT code, with a search for lower electronic states, 2 runs (143 to 183 atoms): 39 to 101 s each on 16 vCPUs (AMD EPYC, Intel Xeon).", "rev-vdW-DF2 force constants of an adsorbate by finite differences in our DFT code, 7 runs (183 atoms): 1,078 to 2,198 s each on 16 vCPUs (AMD EPYC, Intel Xeon)."]}